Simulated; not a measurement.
{"formula": "YMnS3", "space_group": "Pnma", "property": "phonon spectrum", "method": {"name": "harmonic phonons by finite displacements in r²SCAN", "program": "The DFT code for the forces and phonopy 4.13 for the interpolation, with our own scripts for the force constants and sums", "known_error": "In our tests on crystals that r²SCAN makes magnetic metals, the highest optical frequency at Γ, without any longitudinal shift, was typically 4% from the measured one and at worst 19% (12 crystals), but it gave a stable ferromagnet (hcp Co) a large imaginary mode in two programs."}, "notes": ["The force constants are from frozen waves at 8 distinct wavevectors, on a superlattice that is at least 12 Å across.", "The electrons are smeared by 0.15 eV, which weakens any anomaly that comes from the Fermi surface.", "The sums over the modes are given whether or not the crystal survives to each temperature, and leave out anharmonicity, thermal expansion, the electrons' part and the spins' part.", "The k-points can move a metal's low modes far: in our tests a denser mesh raised one by half in one metal, and made a large imaginary one real in another.", "An instability that the Fermi surface causes between the calculated wavevectors could be missed, as could a weak one to a uniform strain.", "The Debye temperature is that of a Debye spectrum with the same mean frequency, and can lie far from the usual one, which rests on the sound waves.", "The dispersion's lines are in the reciprocal axes of the conventional cell, and run from Γ up to the wave that doubles the primitive cell. A point with * is interpolated, which is least sure for the lowest branches, and can make a real mode imaginary.", "Wavevectors q are in the reciprocal axes of the conventional cell.", "The remaining notes are on the crystal's structure and ground state.", "r²SCAN can give a metal moments that are too large, or that the real one lacks, and can choose the wrong order."], "caution": "Some of these results are doubtful; see the notes after them.", "structure": {"cell": {"a": 7.06, "b": 8.928, "c": 6.213}, "sites": [["Y", "4c", 0.1117, 0.25, 0.4582], ["Mn", "4a", 0, 0, 0], ["S", "4c", 0.4681, 0.25, 0.6303], ["S", "8d", 0.1735, 0.5576, 0.6848]], "relaxed_in": "r²SCAN", "starting_structure": "a calculated one from the Alexandria database"}, "values": {"has_imaginary_modes": false, "highest_frequency_cm-1": 333, "optical_frequencies_at_gamma_cm-1": [52, 89, 91, 91, 100, 106, 109, 109, 110, 119, 120, 125, 129, 130, 133, 144, 150, 163, 165, 178, 181, 184, 189, 193, 193, 200, 203, 205, 207, 208, 213, 215, 223, 224, 229, 230, 231, 243, 252, 256, 261, 269, 272, 280, 284, 297, 298, 308, 309, 312, 312, 313, 313, 323, 325, 326, 330], "frequencies_at_zone_boundary_cm-1": {"q = (0, 1/2, 0)": [44, 44, 61, 61, 83, 83, 90, 90, 105, 105, 106, 106, 119, 119, 122, 122, 138, 138, 152, 152, 172, 172, 174, 174, 187, 187, 197, 197, 201, 201, 202, 202, 212, 212, 215, 215, 230, 230, 231, 231, 248, 248, 256, 256, 272, 272, 279, 279, 294, 294, 309, 309, 316, 316, 317, 317, 323, 323, 330, 330], "q = (1/2, 1/2, 0)": [56, 56, 56, 56, 86, 86, 86, 86, 104, 104, 104, 104, 136, 136, 136, 136, 150, 150, 150, 150, 165, 165, 165, 165, 184, 184, 184, 184, 202, 202, 202, 202, 228, 228, 228, 228, 243, 243, 243, 243, 254, 254, 254, 254, 267, 267, 267, 267, 303, 303, 303, 303, 309, 309, 309, 309, 333, 333, 333, 333], "q = (0, 1/2, 1/2)": [59, 59, 80, 80, 84, 84, 86, 86, 93, 93, 95, 95, 135, 135, 137, 137, 144, 144, 149, 149, 155, 155, 176, 176, 186, 186, 186, 186, 193, 193, 205, 205, 216, 216, 216, 216, 235, 235, 242, 242, 254, 254, 257, 257, 272, 272, 272, 272, 296, 296, 306, 306, 311, 311, 324, 324, 329, 329, 331, 331], "q = (0, 0, 1/2)": [61, 61, 63, 63, 70, 70, 89, 89, 102, 102, 118, 118, 123, 123, 130, 130, 133, 133, 147, 147, 160, 160, 173, 173, 176, 176, 196, 196, 198, 198, 202, 202, 216, 216, 231, 231, 235, 235, 239, 239, 251, 251, 257, 257, 271, 271, 280, 280, 290, 290, 309, 309, 313, 313, 318, 318, 330, 330, 330, 330], "q = (1/2, 0, 0)": [64, 64, 68, 68, 78, 78, 102, 102, 106, 106, 110, 110, 112, 112, 119, 119, 142, 142, 150, 150, 153, 153, 176, 176, 182, 182, 190, 190, 199, 199, 209, 209, 225, 225, 226, 226, 239, 239, 249, 249, 257, 257, 260, 260, 271, 271, 276, 276, 285, 285, 309, 309, 312, 312, 320, 320, 321, 321, 327, 327], "q = (1/2, 0, 1/2)": [64, 64, 68, 68, 84, 84, 93, 93, 96, 96, 102, 102, 115, 115, 125, 125, 129, 129, 149, 149, 166, 166, 169, 169, 188, 188, 188, 188, 200, 200, 213, 213, 219, 219, 233, 233, 237, 237, 240, 240, 241, 241, 255, 255, 268, 268, 270, 270, 302, 302, 310, 310, 311, 311, 313, 313, 328, 328, 330, 330], "q = (1/2, 1/2, 1/2)": [70, 70, 70, 70, 79, 79, 79, 79, 103, 103, 103, 103, 117, 117, 117, 117, 155, 155, 155, 155, 170, 170, 170, 170, 188, 188, 188, 188, 197, 197, 197, 197, 227, 227, 227, 227, 243, 243, 243, 243, 248, 248, 248, 248, 258, 258, 258, 258, 304, 304, 304, 304, 322, 322, 322, 322, 328, 328, 328, 328]}, "dispersion_cm-1": {"(ζ, 0, 0)": {"ζ = 0": [0, 0, 0, 52, 89, 91, 91, 100, 106, 109, 109, 110, 119, 120, 125, 129, 130, 133, 144, 150, 163, 165, 178, 181, 184, 189, 193, 193, 200, 203, 205, 207, 208, 213, 215, 223, 224, 229, 230, 231, 243, 252, 256, 261, 269, 272, 280, 284, 297, 298, 308, 309, 312, 312, 313, 313, 323, 325, 326, 330], "ζ = 1/4*": [37, 40, 56, 61, 85, 87, 93, 99, 100, 104, 106, 113, 115, 121, 125, 130, 132, 138, 139, 151, 162, 166, 173, 179, 185, 186, 189, 197, 199, 202, 204, 206, 218, 219, 223, 224, 229, 229, 241, 246, 246, 254, 254, 260, 266, 276, 277, 282, 291, 296, 303, 309, 311, 313, 317, 318, 322, 324, 326, 329], "ζ = 1/2": [64, 64, 68, 68, 78, 78, 102, 102, 106, 106, 110, 110, 112, 112, 119, 119, 142, 142, 150, 150, 153, 153, 176, 176, 182, 182, 190, 190, 199, 199, 209, 209, 225, 225, 226, 226, 239, 239, 249, 249, 257, 257, 260, 260, 271, 271, 276, 276, 285, 285, 309, 309, 312, 312, 320, 320, 321, 321, 327, 327]}, "(0, ζ, 0)": {"ζ = 0": [0, 0, 0, 52, 89, 91, 91, 100, 106, 109, 109, 110, 119, 120, 125, 129, 130, 133, 144, 150, 163, 165, 178, 181, 184, 189, 193, 193, 200, 203, 205, 207, 208, 213, 215, 223, 224, 229, 230, 231, 243, 252, 256, 261, 269, 272, 280, 284, 297, 298, 308, 309, 312, 312, 313, 313, 323, 325, 326, 330], "ζ = 1/4*": [23, 31, 51, 54, 86, 87, 87, 93, 104, 108, 110, 111, 117, 117, 122, 128, 135, 140, 141, 160, 164, 166, 178, 178, 182, 185, 192, 197, 200, 202, 205, 210, 210, 213, 216, 224, 225, 229, 231, 232, 247, 247, 257, 257, 266, 274, 278, 283, 296, 297, 303, 311, 313, 313, 315, 319, 324, 325, 325, 330], "ζ = 1/2": [44, 44, 61, 61, 83, 83, 90, 90, 105, 105, 106, 106, 119, 119, 122, 122, 138, 138, 152, 152, 172, 172, 174, 174, 187, 187, 197, 197, 201, 201, 202, 202, 212, 212, 215, 215, 230, 230, 231, 231, 248, 248, 256, 256, 272, 272, 279, 279, 294, 294, 309, 309, 316, 316, 317, 317, 323, 323, 330, 330]}, "(0, 0, ζ)": {"ζ = 0": [0, 0, 0, 52, 89, 91, 91, 100, 106, 109, 109, 110, 119, 120, 125, 129, 130, 133, 144, 150, 163, 165, 178, 181, 184, 189, 193, 193, 200, 203, 205, 207, 208, 213, 215, 223, 224, 229, 230, 231, 243, 252, 256, 261, 269, 272, 280, 284, 297, 298, 308, 309, 312, 312, 313, 313, 323, 325, 326, 330], "ζ = 1/4*": [31, 40, 68, 70, 76, 84, 87, 89, 93, 103, 108, 115, 120, 124, 128, 129, 131, 141, 145, 154, 162, 165, 173, 177, 178, 181, 189, 190, 196, 200, 207, 207, 211, 220, 222, 224, 230, 230, 234, 237, 248, 258, 260, 260, 262, 272, 277, 285, 292, 297, 303, 308, 312, 313, 318, 321, 323, 325, 330, 330], "ζ = 1/2": [61, 61, 63, 63, 70, 70, 89, 89, 102, 102, 118, 118, 123, 123, 130, 130, 133, 133, 147, 147, 160, 160, 173, 173, 176, 176, 196, 196, 198, 198, 202, 202, 216, 216, 231, 231, 235, 235, 239, 239, 251, 251, 257, 257, 271, 271, 280, 280, 290, 290, 309, 309, 313, 313, 318, 318, 330, 330, 330, 330]}}, "density_of_states": {"bin_width_cm-1": 20, "percent_of_modes": [0, 0, 2, 5, 7, 7, 6, 5, 7, 8, 7, 9, 8, 7, 3, 10, 8]}, "mean_frequency_cm-1": 200, "mean_frequency_by_element_cm-1": {"Y": 131, "Mn": 183, "S": 229}, "debye_temperature_of_the_mean_frequency_K": 384, "widest_gap_cm-1": 0, "zero_point_energy_meV_per_atom": 37.3, "vibrational_free_energy_meV_per_atom": {"50 K": 37, "100 K": 34, "200 K": 18, "298 K": -7, "600 K": -129, "1000 K": -348}, "vibrational_entropy_J_per_K_mol_atoms": {"50 K": 2.5, "100 K": 8.8, "200 K": 20.8, "298 K": 29.6, "600 K": 46.2, "1000 K": 58.8}, "isochoric_heat_capacity_J_per_K_mol_atoms": {"50 K": 5.3, "100 K": 13.4, "200 K": 20.7, "298 K": 22.8, "600 K": 24.4, "1000 K": 24.7}, "isochoric_specific_heat_at_298_K_J_per_g_K": 0.476, "mean_on_site_force_constant_N_per_m": {"Y": 111, "Mn": 134, "S": 108}, "rms_displacement_along_one_axis_at_298_K_Å": {"Y": 0.096, "Mn": 0.097, "S": 0.093}, "rms_displacement_along_one_axis_at_0_K_Å": {"Y": 0.042, "Mn": 0.047, "S": 0.052}, "rms_displacement_by_axis_at_298_K_Å": {"Y": {"a": 0.085, "b": 0.103, "c": 0.099}, "Mn": {"a": 0.111, "b": 0.086, "c": 0.091}, "S": {"a": 0.096, "b": 0.092, "c": 0.092}}}, "ground_state": {"method": "r²SCAN", "program": "dft", "energy_above_hull_meV_per_atom": 15, "magnetic_order": "ferromagnetic"}, "notes_on_the_results": {"notes": ["The zone's boundary is listed only where a wave doubles the cell. The softest mode there has 40% of its kinetic energy on Y, 34% on S and 26% on Mn, and moves the atoms mostly along c.", "The spectrum has no gap wider than 6 cm⁻¹.", "It's calculated as a metal, without LO–TO splitting, so if the real crystal has a gap, the top of each band of modes may be too low.", "The forces are those of its calculated ferromagnetic order at 0 K.", "The remaining notes are on the crystal's structure and ground state.", "The gap depends on the magnetic order: on the k-points of the final runs in r²SCAN, an order with opposed spins at +9.5 meV per Mn has a gap of about 0.3 eV, where the given order has none.", "The ground state's bands, in r²SCAN, touch or overlap only slightly, and that functional can close a real gap."]}, "run_times": {"this_property": ["r²SCAN single point, 81 runs (spin-polarised): from 24 s (20 atoms, 128 k-points) to 2.5 min (40 atoms, 64 k-points) on 16 vCPUs (AMD EPYC), summing to 1.9 h.", "phonopy, phonon spectrum and thermal properties from given force constants (20 atoms): 3 s on 4 vCPUs (AMD EPYC).", "phonopy, phonon density of states from given force constants (20 atoms): 2 s on 4 vCPUs (AMD EPYC).", "phonopy, phonon dispersion from given force constants (20 atoms): 3 s on 4 vCPUs (AMD EPYC).", "Together these used 31 vCPU-hours."]}}